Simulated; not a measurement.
{"formula": "Rb3NpPu2Se6", "space_group": "C2/m", "property": "a calculation that gave no result", "of": {"calculation": "an absorption spectrum", "settings": {"gap": "HSE06", "wavelength": 589, "thickness": 500}}, "method": {"name": "an absorption spectrum, for the crystal as relaxed in r²SCAN+rVV10", "program": "dft"}, "notes": ["The remaining notes are on the crystal's structure and ground state.", "A partly filled 5f shell has several states in r²SCAN, and a calculation can end in one that is up to 0.1 eV per atom above the lowest, with another gap and another ranking of the magnetic orders.", "The ground state's moments on neptunium and plutonium are the spins alone, without the orbital moments that spin–orbit coupling brings. The real moments on neptunium and plutonium, and their order, may be quite different, or they may vanish.", "With moments on an open 5f shell, the gap in r²SCAN+rVV10 was typically one to two thirds of HSE06's in our tests, both without spin–orbit coupling, which may narrow them.", "r²SCAN+rVV10 can choose the wrong magnetic order, or give one to a crystal that really has none."], "caution": "The crystal's structure or ground state is in some doubt; see the notes after the results.", "structure": {"cell": {"a": 7.465, "b": 13.029, "c": 8.247, "beta": 107.68}, "sites": [["Rb", "2a", 0, 0, 0], ["Rb", "4g", 0, 0.3331, 0], ["Np", "2d", 0, 0.5, 0.5], ["Pu", "4h", 0, 0.1666, 0.5], ["Se", "4i", 0.2319, 0, 0.7001], ["Se", "8j", 0.2337, 0.3336, 0.6999]], "relaxed_in": "r²SCAN+rVV10", "starting_structure": "a calculated one from the Alexandria database"}, "ground_state": {"method": "r²SCAN+rVV10", "program": "dft", "energy_above_hull_meV_per_atom": 0, "magnetic_order": "ferromagnetic", "kind_of_order_is_decided_in_this_method": false}, "notes_on_the_results": {"notes": ["It stopped with an error.", "The remaining notes are on the crystal's structure and ground state.", "The magnetic order is undecided, since the states that were compared may fill their orbitals differently."]}, "run_times": {"this_calculation": ["The DFT code, check of an input that wasn't run, unfinished: 1 s on 16 vCPUs (Intel Xeon)."]}}